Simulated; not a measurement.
{"property": "formation energy and charge levels of a defect in a 2D semiconductor or insulator", "host": "monolayer GaSe (GaSe type)", "formula": "GaSe", "defect": "an adatom of Li", "symbol": "Li_ad", "series": ["Adatoms on monolayer GaSe, with what is put in changing", "Monolayers with Li as an adatom, with the host changing"], "method": "Plane-wave PAW DFT in our DFT code, on a free-standing monolayer that repeats only in its plane, with no symmetry and no vibrations. r²SCAN+rVV10 made 87 rough relaxations in a cell of 48 sites at one k-point, from different sites, remade bonds, random moves and net spins, and from the lowest neutral shapes among 120 relaxations in a learned potential. The search had no starts from the learned potential PET-MAD. In 3,051 other cases its starts gave a neutral form over 0.1 eV (4% of a typical gap) below the other first starts' in 1.0%, and such a form of another defect in 2.4%. That test covered only neutral states. r²SCAN+rVV10 relaxed the lowest few at each charge in the main cell of 144 sites at Γ, and HSE06, which has no dispersion here, relaxed the lowest few of those, and each charge's shape at the next. r²SCAN+rVV10 also tried HSE06's lowest. rev-vdW-DF2 relaxed only r²SCAN+rVV10's lowest, or failing that HSE06's. Each of these three functionals has its own lattice, which is held. Forces were brought under 0.025 eV/Å. The charges from −2 to +2 were tried. The screened hybrid is a single point on HSE06's structure. It is r²SCAN with a share of exact exchange that follows the sheet's calculated screening, from 13% at short range to 100% at long range. Spin–orbit coupling is only in the values that name it, which are single points with any moment along the normal. Each listed charge's lowest state in the main cell was tested by our DFT code's search for lower electronic states. A charged cell is corrected to a lone defect by our own form of the dielectric-slab correction (after Komsa and others, Phys. Rev. X 4, 031044), with r²SCAN+rVV10's static polarisabilities and the far atoms' potentials. VASP 6.6.1 repeated r²SCAN+rVV10's structures as single points.", "lab_check_and_known_error": "This kind missed its lab check for levels, sites and ionisation energies, and passed it for the type of doping. The levels were measured by tunnelling in Mo and W dichalcogenides on substrates, while these sheets are free, and are themselves uncertain by 0.1 to 0.35 eV. With spin–orbit shifts added, HSE06's one-electron levels missed 21 measured depths by 0.30 eV on average (14% of the gap, against a mark of 10%), mostly by being shallower, and ordered 87% of clearly different pairs rightly. Its charge transition levels missed 12 by 0.29 eV (15%), the screened hybrid's by 0.27 (14%), and both ordered only 55% rightly. HSE06 had the measured type of doping in 24 of 26 cases, and the site, shape or spin in 10 of 14, some of them measured on thicker crystals, and two hosts' ionisation energies missed by 3% on average. Before doubtful measurements were set aside those were 25 of 29, 10 of 15 and, for three hosts, 6%. No formation energy was checked against a measurement. In r²SCAN+rVV10, and mostly in Mo and W dichalcogenides, a cell about twice as large moved formation energies and levels by 0.02 eV on average (under 1% of the mean energy or gap), though a shallow carrier's can move by 0.2. In that functional VASP repeated 49 formation energies to 0.02 eV on average (0.7% of their mean size), and 99 levels to under 0.01 eV (0.3% of the gap). In 59 cases from across this kind, a search with three times the starts found an HSE06 state that was over 0.1 eV lower (4% of a typical gap) at 10 of 195 charges, by up to 0.85 eV, though at none in a Mo or W dichalcogenide.", "definitions": "A defect counts as named while its guests stay near their sites and no other atom leaves its own by most of a bond. Other defects of the same atoms, such as swaps, weren't searched in full. Charge transition levels are thermodynamic, between the lowest shapes and spins found at each charge, and include the weakly screened energy of charging a sheet in vacuum. Of the band gaps, only the screened hybrid's and G₀W₀'s have that energy too, so a level just beyond another method's edge (a negative depth) can be inside a free sheet's gap. The screened hybrid's depths can be a few tenths of an eV too large, as its gap is mostly wider than G₀W₀'s and lacks spin–orbit coupling. A substrate or a dielectric would narrow the gap, and make donors and acceptors shallower. A carrier spreads over the cell if its mean weight on the outer half of the atoms is over 60% of that on all. A charge that is only such a carrier isn't counted, and a method that doesn't hold a charge has no value for its levels. A defect that is positive at mid-gap acts as a donor, and one that is negative as an acceptor, while a neutral one may still be a deep trap. There two charges are given where a level lies within 0.1 eV, and a neutral defect's spread carrier counts as given up. The screening length is 2π times the in-plane polarisability. One-electron levels are Kohn–Sham eigenvalues above that method's valence band, aligned by the far atoms with no charge correction. They're among the ten bands on either side of the last filled one, less those that spread over the cell. Without spin or spin–orbit coupling each holds two electrons. HSE06's solid reservoirs have r²SCAN+rVV10's cells, which are scaled to its own minimum unless they hold layers, chains or molecules. In a limit that is rich in one of the host's elements, the monolayer sets the other's, and no further compound is considered. A method in which the monolayer is unstable against its elements has no such limits. Heights count from the bent sheet, and nearest atoms are in Å from the defect's middle, with z along the normal. Moments are Hirshfeld's. A small v is a vacancy.", "notes": ["Li_ad(0) ended with another shape in rev-vdW-DF2 than it started with.", "At the charge +2, r²SCAN+rVV10 didn't hold a further hole at the defect.", "In r²SCAN+rVV10 the level to the charge -2 lies well inside the conduction band, and isn't listed."], "host_values": {"lattice_constants_Å": {"HSE06": [3.776], "r²SCAN+rVV10": [3.751], "rev-vdW-DF2": [3.793]}, "bonds_in_HSE06_Å": {"Ga–Ga": [2.46], "Ga–Se": [2.47]}, "band_gap_eV": {"HSE06": 2.85, "screened hybrid": 3.74, "r²SCAN+rVV10": 2.59, "rev-vdW-DF2": 1.86, "r²SCAN+rVV10 with spin–orbit coupling": 2.57, "G₀W₀ from r²SCAN, on HSE06's structure": 3.68}, "valence_band_from_the_vacuum_eV": {"HSE06": -6.31, "screened hybrid": -6.79, "r²SCAN+rVV10": -6.08, "rev-vdW-DF2": -6.02, "r²SCAN+rVV10 with spin–orbit coupling": -6.06}, "static_screening_length_in_r²SCAN+rVV10_Å": 37.5, "carriers_trapped_by_the_perfect_sheet": {"about": "In the same cells and methods, the sheet with no defect was searched for a pair of holes or of electrons that traps itself, from joined atoms and broken bonds, and in HSE06 for a single carrier, from a few distortions. A positive depth means that they are lower trapped than in the band, and a negative one that the state is metastable. No barrier to trapping was calculated, and none of this was checked against a measurement.", "states": [{"carriers": "two electrons", "structure_in_HSE06": "One Ga lies 0.44 Å inwards and 0.91 Å sideways from a site of Ga, with 2 Ga at 2.42 and 2.65 Å and 2 Se at 2.49 Å. From it, that site's other neighbours are 1 Se at 3.48 Å. One Ga lies 0.45 Å inwards and 0.92 Å sideways from a site of Ga, with 2 Ga at 2.42 and 2.65 Å and 2 Se at 2.48 and 2.50 Å. From it, that site's other neighbours are 1 Se at 3.50 Å. Those two sites are 4.51 Å apart.", "transition": "(0/-2)", "below_the_conduction_band_eV": {"HSE06": -0.55, "screened hybrid": -0.11, "r²SCAN+rVV10": -0.57}}, {"carriers": "a hole", "structure_in_HSE06": "No bond is made or broken. The largest moment is 0.08 μB, on Se.", "transition": "(+1/0)", "above_the_valence_band_eV": {"HSE06": -0.27, "screened hybrid": 0.17}}, {"carriers": "two holes", "structure_in_HSE06": "Of the host's atoms, these have drawn apart: Ga–Ga from 2.46 to 4.26 Å.", "transition": "(+2/0)", "above_the_valence_band_eV": {"HSE06": -0.57, "screened hybrid": -0.21, "r²SCAN+rVV10": -0.91}}]}, "formation_energy_eV_per_formula_unit": {"HSE06": -1.42, "r²SCAN+rVV10": -1.26, "rev-vdW-DF2": -1.06}}, "formation_energy_when_neutral_eV": {"caution": "Some of these results are doubtful; see the notes after them.", "from bcc Li": {"HSE06": 0.52, "r²SCAN+rVV10": 0.46, "rev-vdW-DF2": 0.05, "r²SCAN+rVV10 in VASP": 0.46}, "notes_on_the_results": {"caution": ["In rev-vdW-DF2 a carrier spreads over the cell, unlike in HSE06."]}}, "energy_released_as_the_free_neutral_atom_joins_the_sheet_eV": {"HSE06": 1.03, "r²SCAN+rVV10": 1.16, "rev-vdW-DF2": 1.51}, "charge_with_the_Fermi_level_at_mid_gap": {"HSE06": "+1", "screened hybrid": "+1", "r²SCAN+rVV10": "+1", "rev-vdW-DF2": "+1"}, "charges_stable_within_the_gap": {"HSE06": [1, -1], "screened hybrid": [1, -1]}, "charge_transition_levels": [{"transition": "(+1/0)", "caution": "Some of these results are doubtful; see the notes after them.", "from_the_vacuum_eV": {"HSE06": -3.98, "screened hybrid": -4.03, "r²SCAN+rVV10": -4.01, "rev-vdW-DF2": -4.53, "r²SCAN+rVV10 with spin–orbit coupling": -4.01, "r²SCAN+rVV10 in VASP": -4.02}, "above_the_valence_band_eV": {"HSE06": 2.33, "screened hybrid": 2.77, "r²SCAN+rVV10": 2.07, "rev-vdW-DF2": 1.49, "r²SCAN+rVV10 with spin–orbit coupling": 2.05}, "below_the_conduction_band_eV": {"HSE06": 0.52, "screened hybrid": 0.97, "r²SCAN+rVV10": 0.52, "rev-vdW-DF2": 0.38, "r²SCAN+rVV10 with spin–orbit coupling": 0.52}, "notes_on_the_results": {"caution": ["In rev-vdW-DF2 a carrier spreads over the cell, unlike in HSE06. In HSE06 the charge 0 is never the lowest (negative U)."]}}, {"transition": "(0/-1)", "caution": "Some of these results are doubtful; see the notes after them.", "from_the_vacuum_eV": {"HSE06": -4.15, "screened hybrid": -4.15, "r²SCAN+rVV10": -4.11, "rev-vdW-DF2": -4.1, "r²SCAN+rVV10 with spin–orbit coupling": -4.11, "r²SCAN+rVV10 in VASP": -4.12}, "above_the_valence_band_eV": {"HSE06": 2.17, "screened hybrid": 2.64, "r²SCAN+rVV10": 1.97, "rev-vdW-DF2": 1.92, "r²SCAN+rVV10 with spin–orbit coupling": 1.94}, "below_the_conduction_band_eV": {"HSE06": 0.68, "screened hybrid": 1.09, "r²SCAN+rVV10": 0.62, "rev-vdW-DF2": -0.06, "r²SCAN+rVV10 with spin–orbit coupling": 0.63}, "notes_on_the_results": {"caution": ["In rev-vdW-DF2 a carrier spreads over the cell, unlike in HSE06. In HSE06 the charge 0 is never the lowest (negative U)."]}}, {"transition": "(+1/-1)", "from_the_vacuum_eV": {"HSE06": -4.06, "screened hybrid": -4.09, "r²SCAN+rVV10": -4.06, "rev-vdW-DF2": -4.31, "r²SCAN+rVV10 with spin–orbit coupling": -4.06, "r²SCAN+rVV10 in VASP": -4.07}, "above_the_valence_band_eV": {"HSE06": 2.25, "screened hybrid": 2.7, "r²SCAN+rVV10": 2.02, "rev-vdW-DF2": 1.7, "r²SCAN+rVV10 with spin–orbit coupling": 2.0}, "below_the_conduction_band_eV": {"HSE06": 0.6, "screened hybrid": 1.03, "r²SCAN+rVV10": 0.57, "rev-vdW-DF2": 0.16, "r²SCAN+rVV10 with spin–orbit coupling": 0.57}}], "agreement_of_the_methods": "HSE06, r²SCAN+rVV10 and rev-vdW-DF2 agree on the sign of the formation energy from the elements, and span 0.47 eV, or 90% of the largest. HSE06, screened hybrid, r²SCAN+rVV10 and rev-vdW-DF2 agree on its charge at mid-gap. From the vacuum, the 4 functionals' (+1/0) levels span 0.55 eV, or 19% of HSE06's gap. From the vacuum, the 4 functionals' (0/-1) levels span 0.05 eV, or 2% of HSE06's gap. From the vacuum, the 4 functionals' (+1/-1) levels span 0.25 eV, or 9% of HSE06's gap.", "states": [{"charge": 1, "method": "HSE06", "net_spin_μB": 0, "structure": "One Li lies 1.40 Å beyond the sheet's outer plane of atoms, in a hollow, with 3 Se at 2.60 Å.", "Bader_charges_e": ["Li +0.91"], "one_electron_levels_in_the_gap_eV": {"HSE06": [], "r²SCAN+rVV10 with spin–orbit coupling": []}, "charge_correction_eV": 0.81, "nearest_atoms": ["Li 0.00 0.00 3.73", "Se 1.86 1.08 2.30", "Se -0.01 -2.17 2.30", "Se -1.89 1.08 2.30", "Ga 1.92 -1.12 1.14", "Ga -0.02 2.23 1.14", "Ga -1.95 -1.12 1.14"], "next_states_found": [{"higher_by_eV": {"HSE06": 0.02}, "net_spin_μB": 0, "structure": "One Li lies 1.51 Å beyond the sheet's outer plane of atoms, in line with a site of Ga along the normal, with 3 Se at 2.63 Å and 1 Ga at 2.83 Å."}]}, {"charge": 0, "method": "HSE06", "net_spin_μB": 1, "structure": "One Li lies 1.30 Å beyond the sheet's outer plane of atoms, in a hollow, with 3 Se at 2.47 and 2.59 (×2) Å. Of the host's atoms, these have drawn apart: Ga–Se from 2.47 to 3.35 Å.", "largest_moments_μB": ["Ga 0.28", "Ga 0.10", "Se 0.07", "Ga 0.06", "Ga 0.06", "Se 0.05", "Se 0.05"], "Bader_charges_e": ["Li +0.90"], "one_electron_levels_in_the_gap_eV": {"HSE06": ["1.74: up, filled, 63% on Ga, 37% on Se", "2.66: down, empty, 60% on Ga, 39% on Se"], "r²SCAN+rVV10 with spin–orbit coupling": ["1.61: filled", "2.28: empty"]}, "nearest_atoms": ["Li 0.00 0.00 3.64", "Se 1.85 1.07 2.41", "Se -0.05 -2.20 2.29", "Se -1.93 1.07 2.28", "Ga 1.89 -1.03 1.19", "Ga 0.05 2.15 1.19", "Ga -1.97 -1.13 1.14"], "next_states_found": [{"higher_by_eV": {"HSE06": 0.0}, "net_spin_μB": 1, "structure": "One Ga lies 0.43 Å inwards and 0.95 Å sideways from a site of Ga, with 1 Ga at 2.41 Å, 2 Se at 2.52 Å and 1 Li at 2.94 Å. From it, that site's other neighbours are 1 Se at 3.62 Å. One Li lies 2.31 Å outwards and 0.12 Å sideways from a site of Ga, with 3 Se at 2.43 and 2.55 (×2) Å and 1 Ga at 2.94 Å."}, {"higher_by_eV": {"HSE06": 0.1}, "net_spin_μB": 1, "structure": "One Li lies 1.38 Å beyond the sheet's outer plane of atoms, in a hollow, with 3 Se at 2.58 Å."}]}, {"charge": -1, "method": "HSE06", "net_spin_μB": 0, "structure": "One Ga lies 0.66 Å inwards and 1.37 Å sideways from a site of Ga, with 3 Ga at 2.44 and 2.85 (×2) Å, 2 Se at 2.71 Å and 1 Li at 2.92 Å. From it, that site's other neighbours are 1 Se at 4.39 Å. One Li lies 1.84 Å outwards and 0.15 Å sideways from a site of Ga, with 3 Se at 2.39 and 2.47 (×2) Å and 1 Ga at 2.92 Å.", "Bader_charges_e": ["Ga +0.30", "Li +0.88"], "one_electron_levels_in_the_gap_eV": {"HSE06": ["0.03 (×2): filled, 64% on Se, 36% on Ga", "1.31: filled, 60% on Ga, 39% on Se"], "r²SCAN+rVV10 with spin–orbit coupling": ["0.03 (×4): filled", "1.21 (×2): filled"]}, "charge_correction_eV": 0.69, "nearest_atoms": ["Ga 0.84 0.48 0.59", "Li -0.48 -0.28 3.08", "Se -2.52 -1.46 2.65", "Ga -0.54 -0.31 -1.26", "Se -0.33 2.10 2.43", "Se 1.65 -1.33 2.43", "Ga 3.52 -0.18 1.27", "Ga 1.61 3.15 1.27", "Ga 1.51 3.01 -1.18", "Ga 3.37 -0.20 -1.18", "Se 3.49 2.01 2.42", "Se -0.35 2.00 -2.41", "Se 1.55 -1.30 -2.41", "Ga -2.27 -3.41 1.28", "Ga -4.09 -0.26 1.28", "Ga -2.23 3.06 1.23", "Ga 1.53 -3.46 1.23"], "next_states_found": [{"higher_by_eV": {"HSE06": 0.11}, "net_spin_μB": 0, "structure": "One Ga lies 0.14 Å inwards and 1.28 Å sideways from a site of Ga, with 2 Se at 2.45 and 2.63 Å, 2 Ga at 2.48 Å and 1 Li at 2.86 Å. From it, that site's other neighbours are 1 Se at 4.09 Å. One Li lies 2.17 Å outwards and 0.35 Å sideways from a site of Ga, with 3 Se at 2.38, 2.41 and 2.58 Å and 1 Ga at 2.86 Å. Of the host's atoms, these have drawn apart: Ga–Se from 2.47 to 3.46 Å. The sheet bends by 0.2 Å across the cell."}, {"higher_by_eV": {"HSE06": 0.34}, "net_spin_μB": 0, "structure": "One Ga lies 0.51 Å inwards and 1.23 Å sideways from a site of Ga, with 3 Ga at 2.45 and 2.88 (×2) Å and 2 Se at 2.59 Å. From it, that site's other neighbours are 1 Se at 3.85 Å. One Li lies 1.28 Å beyond the sheet's outer plane of atoms, in a hollow, with 3 Se at 2.44 and 2.56 (×2) Å."}]}], "lowest_neutral_shapes_of_the_search": [{"method": "r²SCAN+rVV10, roughly, in the small cell", "above_the_lowest_eV": 0.0, "net_spin_μB": 1, "structure": "One Li lies 1.32 Å beyond the sheet's outer plane of atoms, in a hollow, with 3 Se at 2.49 and 2.60 (×2) Å. Of the host's atoms, these have drawn apart: Ga–Se from 2.46 to 3.24 Å."}, {"method": "r²SCAN+rVV10, roughly, in the small cell", "above_the_lowest_eV": 0.03, "net_spin_μB": 1, "structure": "One Ga lies 0.40 Å inwards and 0.92 Å sideways from a site of Ga, with 1 Ga at 2.40 Å, 2 Se at 2.51 Å and 1 Li at 2.97 Å. From it, that site's other neighbours are 1 Se at 3.46 Å. One Li lies 2.38 Å outwards and 0.11 Å sideways from a site of Ga, with 3 Se at 2.43 and 2.56 (×2) Å and 1 Ga at 2.97 Å."}, {"method": "r²SCAN+rVV10, roughly, in the small cell", "above_the_lowest_eV": 0.05, "net_spin_μB": 1, "structure": "One Li lies 1.46 Å beyond the sheet's outer plane of atoms, in a hollow, with 3 Se at 2.54 and 2.58 (×2) Å."}, {"method": "r²SCAN+rVV10, roughly, in the small cell", "above_the_lowest_eV": 0.19, "net_spin_μB": 1, "structure": "One Li lies 1.52 Å beyond the sheet's outer plane of atoms, in line with a site of Ga along the normal, with 3 Se at 2.55, 2.57 and 2.68 Å and 1 Ga at 2.78 Å."}], "run_times": ["r²SCAN+rVV10 single point in our DFT code (48 atoms): 17 s on 4 vCPUs (AMD EPYC).", "r²SCAN+rVV10 rough relaxations of the search, up to eight in turn, in our DFT code, 16 runs (49 atoms): 100 to 8,302 s each on 4 vCPUs (AMD EPYC 9755).", "relaxations with a learned potential, and not DFT (49 atoms): 4 s on one shared H100.", "r²SCAN+rVV10 single point in our DFT code, 5 runs (144 to 145 atoms): 64 to 265 s each on 16 vCPUs (AMD EPYC, AMD EPYC 9755).", "r²SCAN+rVV10 relaxation in our DFT code, 13 runs (145 atoms): 197 to 5,021 s each on 16 vCPUs (AMD EPYC 9755, Intel Xeon 6975P-C).", "HSE06 single point in our DFT code (144 atoms): 14 s on one H200.", "HSE06 relaxation in our DFT code, 12 runs (145 atoms): 15 to 38 s each on one H100.", "HSE06 search for a lower electronic state in our DFT code, 5 runs (145 atoms): 43 to 54 s each on one H100.", "r²SCAN+rVV10 search for a lower electronic state in our DFT code, 5 runs (145 atoms): 428 to 991 s each on 16 vCPUs (AMD EPYC 9755).", "screened hybrid single point in our DFT code (144 atoms): 48 s on one H200.", "screened hybrid single point with a search for a lower electronic state in our DFT code, 3 runs (145 atoms): 61 to 147 s each on one H100.", "rev-vdW-DF2 single point in our DFT code (144 atoms): 47 s on 16 vCPUs (AMD EPYC).", "rev-vdW-DF2 relaxation with a search for a lower electronic state in our DFT code, 3 runs (145 atoms): 200 to 898 s each on 16 vCPUs (AMD EPYC 9755).", "r²SCAN+rVV10 spin–orbit single point in our DFT code (144 atoms): 16 s on one H200.", "r²SCAN+rVV10 spin–orbit single point with a search for a lower electronic state in our DFT code, 3 runs (145 atoms): 17 to 50 s each on one H100."]}